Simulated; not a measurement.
{"formula": "PuTa3O10", "space_group": "Fddd", "property": "magnetic ordering temperature, exchange couplings and magnons", "method": {"name": "r²SCAN+U (U = 1 eV on Pu) fit to collinear orders' energies, with a classical Monte Carlo", "program": "The DFT code and UppASD 6.0.2", "known_error": "Our tests had too few crystals with such spins to give its error."}, "notes": ["These values belong to the calculated collinear order, which may well not be the real one, and another order would have others.", "The couplings are from the energies of collinear orders, with the relaxed crystal held. 13 runs were made, in cells of up to 56 atoms. The k-meshes have 18 to 27 points.", "The Curie–Weiss temperature is much rougher than an ordering temperature, and can have the wrong sign where couplings compete.", "With the same couplings, quantum spins S would have mean-field and Curie–Weiss temperatures (S + 1)/S times as large as these classical ones.", "With a U the couplings and magnons may still be too strong. Classical spins order too low, which can hide that in the temperature.", "The remaining notes are on the crystal's structure and ground state.", "With spin–orbit coupling a gap in r²SCAN+U is usually too narrow, so it needn't be nearer the real one than the gap without.", "r²SCAN+U can choose the wrong magnetic order, or give one to a crystal that really has none."], "caution": "Some of these results are doubtful; see the notes after them.", "structure": {"origin_choice": 2, "cell": {"a": 7.439, "b": 12.848, "c": 15.954}, "sites": [["Pu", "8a", 0.125, 0.125, 0.125], ["Ta", "8b", 0.125, 0.125, 0.625], ["Ta", "16g", 0.125, 0.125, 0.3871], ["O", "16f", 0.125, 0.3298, 0.125], ["O", "16g", 0.125, 0.125, 0.0107], ["O", "16g", 0.125, 0.125, 0.5017], ["O", "32h", 0.0702, 0.2724, 0.8787]], "relaxed_in": "r²SCAN+U (U = 1 eV on Pu)", "starting_structure": "a guess, made by putting other elements into another crystal's structure, and relaxing or resizing it with learned potentials"}, "values": {"curie_temperature_K": null}, "ground_state": {"method": "r²SCAN+U", "program": "dft", "energy_above_hull_meV_per_atom": 0, "magnetic_order": "ferromagnetic", "kind_of_order_is_decided_in_this_method": false}, "notes_on_the_results": {"notes": ["Because of the f moments of Pu, none of the figures below is given as a value.", "They are fitted to E = −Σ J e·e over pairs of unit vectors, so a positive J favours parallel spins. There are 5 couplings, out to 8.8 Å, which take in those of longer bonds. The fit misses the energies by 0.00 meV per spin, where those energies span 0.16 meV per spin. The spins are Pu 3.0 μB, by the orders' net moments. Spin–orbit coupling is left out, and the functional describes the f moments of Pu badly, so what follows may be far from the truth. One of the orders lies 0.06 meV per spin below the calculated order.", "The chief couplings in meV, each with the first atom's number of such neighbours: Pu–Pu +0.02 (4 at 5.45 Å), −0.01 (4 at 7.42 Å), −0.02 (2 at 7.44 Å), 0.00 (4 at 7.57 Å), −0.01 (4 at 8.80 Å).", "All of one atom's couplings add up to: Pu −0.05 meV.", "Cooled in UppASD, the model ends in a spiral with a period of about 12 Å, 0.08 meV per spin below this order. In that state the Pu–Pu pairs at 7.42 Å that are parallel in this order have a mean cosine of −0.31, and the Pu–Pu pairs at 7.44 Å that are parallel in this order have a mean cosine of −0.81.", "In a classical Monte Carlo (UppASD) the cooled state orders at 0.25 K, against 0.40 K in mean field. That state isn't the collinear order that was calculated. The Curie–Weiss temperature is −0.18 K for these classical spins.", "The remaining notes are on the crystal's structure and ground state.", "The ground state's moments on plutonium are the spins alone, without the orbital moments that spin–orbit coupling brings. The real moments on plutonium, and their order, may be quite different, or they may vanish.", "The magnetic order is undecided, since the lowest states are too close to rank with confidence.", "The gap depends on the order: in r²SCAN+U and on the same k-points, another state, with opposed spins and no net moment, has a gap that is 0.07 eV wider."]}, "run_times": {"this_property": ["r²SCAN+U single point, 2 runs (28 atoms, 3×3×3 k-mesh, spin-polarised): 91 s to 2.0 min each on 4 vCPUs (Intel Xeon).", "r²SCAN+U single point, 11 runs (56 atoms, spin-polarised): from 53 s to 2.5 min (both of those: 18 k-points) on 16 vCPUs (Intel Xeon), summing to 18 min.", "UppASD, classical Heisenberg Monte Carlo temperature scan with the model's ground state (2 spins and 18 couplings per cell, supercells of some thousands of spins): 21 s on 16 vCPUs (AMD EPYC).", "Together these used 5.0 vCPU-hours."]}}